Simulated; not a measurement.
{"formula": "C4H14MnN8O6", "space_group": "P-1", "property": "phonon spectrum", "method": {"name": "harmonic phonons by finite displacements in r²SCAN+rVV10", "program": "The DFT code for the forces and phonopy 4.13 for the interpolation, with our own scripts for the force constants and sums", "known_error": "In our tests of r²SCAN on magnetic insulators, mostly with a U, the highest optical frequency at Γ, without any longitudinal shift, was typically 1% from the measured one and at worst 35% (17 crystals), and the entropy, which lacks the spins' part, up to 22% too low (4)."}, "notes": ["The force constants are from frozen waves at 8 distinct wavevectors, on a superlattice that is at least 12 Å across. One further wave was calculated apart, and the interpolation doesn't use it.", "The LO–TO splitting is from Born charges and ε∞ found by perturbation theory with PBEsol+U, on the crystal as relaxed in PBEsol+U, with a U of 3.9 eV on Mn, so the longitudinal modes and the highest frequency are less sure than the rest.", "The optical frequencies at Γ are without the shift of the longitudinal modes.", "The sums over the modes are given whether or not the crystal survives to each temperature, and leave out anharmonicity, thermal expansion and the spins' part.", "An instability between the calculated wavevectors could be missed, as could a weak one to a uniform strain.", "The Debye temperature is that of a Debye spectrum with the same mean frequency, and can lie far from the usual one, which rests on the sound waves.", "A negative frequency is an imaginary one.", "Wavevectors q are in the reciprocal axes of the conventional cell.", "The remaining notes are on the crystal's structure and ground state.", "Without a U, the gap in r²SCAN+rVV10 of a compound with moments on an open d shell can be several times too narrow.", "r²SCAN+rVV10 can choose the wrong magnetic order, or give one to a crystal that really has none."], "caution": "Some of these results are doubtful; see the notes after them.", "values": {"has_imaginary_modes": null, "highest_frequency_cm-1": 3589, "optical_frequencies_at_gamma_cm-1": [67, 81, 90, 91, 106, 109, 129, 140, 143, 152, 152, 159, 167, 178, 178, 200, 210, 213, 222, 240, 252, 260, 266, 280, 311, 344, 345, 361, 389, 425, 426, 447, 519, 565, 592, 622, 644, 678, 680, 697, 703, 730, 736, 753, 771, 784, 801, 830, 853, 857, 878, 882, 892, 911, 922, 926, 944, 984, 1003, 1018, 1025, 1084, 1095, 1126, 1153, 1221, 1225, 1309, 1310, 1339, 1360, 1405, 1451, 1458, 1501, 1512, 1604, 1610, 1682, 1687, 1690, 1696, 2919, 2925, 3068, 3088, 3215, 3215, 3247, 3249, 3270, 3299, 3467, 3503, 3560, 3573], "highest_longitudinal_frequency_at_gamma_cm-1": 3589, "frequencies_at_zone_boundary_cm-1": {"q = (0, 0, 1/2)": [26, 50, 63, 64, 72, 90, 96, 105, 127, 133, 136, 146, 149, 149, 152, 160, 184, 185, 198, 220, 223, 231, 233, 247, 250, 280, 282, 304, 341, 348, 372, 398, 408, 432, 449, 512, 584, 591, 621, 644, 685, 687, 690, 699, 731, 739, 750, 768, 784, 804, 835, 852, 855, 883, 884, 896, 914, 918, 924, 948, 990, 998, 1018, 1024, 1083, 1096, 1127, 1153, 1222, 1224, 1310, 1311, 1341, 1361, 1405, 1453, 1459, 1502, 1511, 1606, 1611, 1682, 1688, 1691, 1697, 2932, 2937, 3097, 3104, 3215, 3216, 3248, 3261, 3289, 3301, 3467, 3508, 3572, 3573], "q = (1/2, 0, 0)": [33, 51, 63, 72, 82, 87, 105, 113, 117, 130, 133, 143, 147, 154, 156, 165, 172, 186, 202, 210, 213, 221, 231, 242, 258, 286, 290, 302, 334, 358, 367, 401, 412, 428, 437, 533, 550, 593, 644, 645, 680, 684, 699, 702, 729, 742, 756, 775, 793, 813, 818, 845, 850, 879, 881, 904, 905, 925, 927, 946, 990, 1003, 1021, 1022, 1084, 1095, 1136, 1156, 1222, 1224, 1310, 1310, 1339, 1360, 1408, 1450, 1460, 1500, 1513, 1605, 1610, 1682, 1687, 1689, 1697, 2919, 2935, 3077, 3078, 3215, 3215, 3247, 3262, 3266, 3300, 3465, 3506, 3564, 3572], "q = (1/2, 1/2, 1/2)": [35, 50, 76, 87, 95, 97, 106, 107, 115, 119, 124, 139, 149, 151, 155, 168, 176, 193, 203, 206, 215, 226, 233, 240, 260, 270, 284, 308, 333, 355, 364, 401, 416, 428, 444, 522, 553, 594, 635, 665, 688, 693, 697, 698, 731, 749, 754, 775, 780, 810, 812, 828, 840, 882, 891, 907, 912, 922, 922, 948, 986, 1001, 1022, 1023, 1082, 1097, 1132, 1154, 1221, 1225, 1310, 1311, 1338, 1361, 1407, 1451, 1458, 1501, 1514, 1604, 1609, 1682, 1687, 1690, 1697, 2914, 2947, 3078, 3104, 3215, 3216, 3239, 3268, 3272, 3307, 3465, 3508, 3561, 3576], "q = (0, 1/2, 0)": [40, 46, 56, 66, 71, 77, 95, 95, 122, 122, 128, 139, 156, 157, 163, 171, 179, 188, 203, 210, 214, 225, 227, 246, 258, 270, 297, 308, 314, 350, 367, 409, 427, 428, 445, 507, 575, 595, 627, 665, 677, 684, 699, 704, 729, 749, 750, 767, 783, 798, 828, 837, 844, 883, 897, 898, 913, 924, 926, 945, 984, 1003, 1020, 1025, 1082, 1096, 1134, 1153, 1221, 1225, 1309, 1311, 1337, 1362, 1406, 1451, 1458, 1500, 1514, 1602, 1612, 1684, 1685, 1696, 1696, 2923, 2953, 3077, 3077, 3215, 3215, 3242, 3266, 3282, 3297, 3465, 3513, 3565, 3574], "q = (1/2, 0, 1/2)": [44, 47, 62, 63, 78, 84, 102, 123, 123, 128, 128, 134, 141, 159, 166, 170, 177, 185, 197, 204, 221, 227, 233, 249, 254, 281, 288, 305, 335, 349, 366, 400, 416, 428, 434, 528, 557, 594, 639, 642, 689, 690, 693, 698, 731, 746, 755, 771, 792, 813, 820, 834, 855, 882, 886, 902, 904, 919, 924, 948, 986, 1004, 1021, 1023, 1084, 1094, 1133, 1156, 1223, 1224, 1310, 1311, 1338, 1362, 1408, 1450, 1459, 1500, 1515, 1603, 1610, 1681, 1687, 1689, 1697, 2918, 2937, 3073, 3104, 3215, 3216, 3245, 3251, 3284, 3289, 3465, 3508, 3568, 3570], "q = (1/2, 1/2, 0)": [47, 54, 66, 73, 93, 94, 102, 104, 109, 122, 136, 138, 145, 146, 156, 170, 177, 177, 205, 213, 217, 226, 237, 249, 260, 275, 277, 307, 326, 359, 371, 401, 411, 428, 447, 519, 556, 591, 633, 674, 680, 682, 702, 713, 730, 756, 764, 766, 786, 807, 811, 818, 842, 890, 890, 903, 910, 921, 927, 947, 990, 1004, 1022, 1022, 1081, 1096, 1132, 1154, 1220, 1223, 1310, 1310, 1340, 1360, 1406, 1451, 1459, 1501, 1512, 1602, 1611, 1681, 1688, 1690, 1697, 2924, 2926, 3069, 3092, 3215, 3215, 3244, 3247, 3295, 3305, 3464, 3507, 3561, 3574], "q = (0, 1/2, 1/2)": [52, 58, 61, 71, 76, 76, 108, 109, 120, 126, 138, 139, 147, 155, 156, 156, 169, 186, 202, 217, 217, 227, 239, 253, 263, 269, 293, 305, 317, 348, 364, 408, 410, 434, 449, 515, 567, 591, 630, 661, 686, 686, 693, 703, 730, 742, 754, 773, 780, 793, 819, 843, 847, 888, 889, 905, 917, 921, 922, 950, 991, 999, 1021, 1022, 1081, 1096, 1134, 1153, 1220, 1225, 1311, 1311, 1338, 1364, 1406, 1453, 1460, 1499, 1512, 1607, 1609, 1681, 1686, 1693, 1699, 2918, 2929, 3084, 3089, 3215, 3215, 3243, 3248, 3286, 3306, 3465, 3514, 3561, 3574]}, "dispersion_cm-1": {"(ζ, 0, 0)": {"ζ = 0": [0, 0, 0, 67, 81, 90, 91, 106, 109, 133, 141, 143, 152, 153, 160, 167, 178, "…", 3299, 3467, 3504, 3564, 3573], "ζ = 1/4*": [-22, 23, 59, 70, 81, 84, 91, 112, 113, 130, 133, 145, 149, 154, 161, "…", 3299, 3466, 3505, 3565, 3573], "ζ = 1/2": [33, 51, 63, 72, 82, 87, 105, 113, 117, 130, 133, 143, 147, 153, 156, "…", 3300, 3465, 3506, 3565, 3572]}, "(0, ζ, 0)": {"ζ = 0": [0, 0, 0, 67, 81, 90, 91, 105, 109, 130, 142, 143, 152, 153, 162, 167, 178, "…", 3299, 3467, 3513, 3571, 3573], "ζ = 1/4*": [23, 28, 47, 68, 72, 79, 96, 104, 118, 120, 135, 140, 155, 157, 161, "…", 3298, 3466, 3513, 3567, 3574], "ζ = 1/2": [40, 46, 57, 66, 71, 77, 95, 95, 122, 122, 128, 139, 155, 157, 163, "…", 3297, 3465, 3513, 3565, 3574]}, "(0, 0, ζ)": {"ζ = 0": [0, 0, 0, 67, 82, 91, 91, 105, 109, 129, 140, 143, 152, 154, 160, 167, 178, "…", 3299, 3467, 3508, 3573, 3580], "ζ = 1/4*": [16, 30, 67, 75, 78, 79, 95, 105, 108, 126, 137, 142, 152, 155, 160, "…", 3301, 3467, 3508, 3572, 3577], "ζ = 1/2": [26, 50, 63, 64, 72, 90, 96, 105, 127, 133, 136, 146, 149, 149, 152, "…", 3301, 3467, 3508, 3572, 3573]}}, "density_of_states": {"bin_width_cm-1": 200, "percent_of_modes": [18, 13, 7, 11, 12, 7, 6, 5, 6, 0, 0, 0, 0, 0, 2, 2, 6, 4]}, "mean_frequency_cm-1": 1068, "mean_frequency_by_element_cm-1": {"Mn": 177, "C": 906, "O": 391, "N": 706, "H": 1675}, "debye_temperature_of_the_mean_frequency_K": 2049, "widest_gap_cm-1": 1214, "branch_groups": [{"branches": 31, "range_cm-1": [0, 372], "kinetic_energy_percent": {"O": 47, "N": 27}}, {"branches": 4, "range_cm-1": [389, 449], "kinetic_energy_percent": {"O": 38, "N": 35, "C": 13}}, {"branches": 1, "range_cm-1": [507, 533], "kinetic_energy_percent": {"H": 81, "O": 14}}, {"branches": 2, "range_cm-1": [550, 599], "kinetic_energy_percent": {"H": 48, "N": 44}}, {"branches": 6, "range_cm-1": [621, 714], "kinetic_energy_percent": {"H": 66, "N": 22}}, {"branches": 9, "range_cm-1": [729, 865], "kinetic_energy_percent": {"H": 63, "N": 19, "C": 16}}, {"branches": 6, "range_cm-1": [877, 927], "kinetic_energy_percent": {"H": 87}}, {"branches": 1, "range_cm-1": [944, 950], "kinetic_energy_percent": {"N": 69, "H": 22}}, {"branches": 1, "range_cm-1": [984, 991], "kinetic_energy_percent": {"H": 91}}, {"branches": 1, "range_cm-1": [998, 1004], "kinetic_energy_percent": {"H": 83}}, {"branches": 2, "range_cm-1": [1018, 1025], "kinetic_energy_percent": {"N": 60, "C": 29}}, {"branches": 1, "range_cm-1": [1081, 1085], "kinetic_energy_percent": {"N": 91}}, {"branches": 1, "range_cm-1": [1094, 1097], "kinetic_energy_percent": {"N": 95}}, {"branches": 1, "range_cm-1": [1126, 1141], "kinetic_energy_percent": {"N": 92}}, {"branches": 1, "range_cm-1": [1153, 1157], "kinetic_energy_percent": {"N": 88}}, {"branches": 2, "range_cm-1": [1220, 1227], "kinetic_energy_percent": {"H": 46, "N": 36, "C": 18}}, {"branches": 2, "range_cm-1": [1309, 1312], "kinetic_energy_percent": {"N": 51, "C": 43}}, {"branches": 1, "range_cm-1": [1337, 1341], "kinetic_energy_percent": {"C": 70, "N": 22}}, {"branches": 1, "range_cm-1": [1359, 1364], "kinetic_energy_percent": {"C": 56, "N": 37}}, {"branches": 1, "range_cm-1": [1405, 1408], "kinetic_energy_percent": {"C": 58, "N": 42}}, {"branches": 2, "range_cm-1": [1450, 1460], "kinetic_energy_percent": {"N": 46, "C": 42, "H": 11}}, {"branches": 1, "range_cm-1": [1499, 1504], "kinetic_energy_percent": {"C": 57, "H": 23, "N": 20}}, {"branches": 1, "range_cm-1": [1511, 1515], "kinetic_energy_percent": {"N": 41, "C": 41, "H": 18}}, {"branches": 2, "range_cm-1": [1602, 1612], "kinetic_energy_percent": {"H": 93}}, {"branches": 4, "range_cm-1": [1681, 1699], "kinetic_energy_percent": {"H": 94}}, {"branches": 2, "range_cm-1": [2913, 2996], "kinetic_energy_percent": {"H": 93}}, {"branches": 2, "range_cm-1": [3067, 3137], "kinetic_energy_percent": {"H": 93}}, {"branches": 2, "range_cm-1": [3214, 3218], "kinetic_energy_percent": {"H": 91}}, {"branches": 4, "range_cm-1": [3239, 3316], "kinetic_energy_percent": {"H": 94}}, {"branches": 1, "range_cm-1": [3464, 3467], "kinetic_energy_percent": {"H": 94}}, {"branches": 1, "range_cm-1": [3503, 3528], "kinetic_energy_percent": {"H": 94}}, {"branches": 2, "range_cm-1": [3560, 3589], "kinetic_energy_percent": {"H": 94}}], "zero_point_energy_meV_per_atom": 198.6, "vibrational_free_energy_meV_per_atom": {"50 K": 198, "100 K": 197, "200 K": 191, "298 K": 181, "600 K": 128, "1000 K": 20}, "vibrational_entropy_J_per_K_mol_atoms": {"50 K": 1.3, "100 K": 3.7, "200 K": 8.1, "298 K": 11.8, "600 K": 21.3, "1000 K": 30.6}, "isochoric_heat_capacity_J_per_K_mol_atoms": {"50 K": 2.2, "100 K": 4.8, "200 K": 8.1, "298 K": 10.8, "600 K": 16.3, "1000 K": 19.8}, "isochoric_specific_heat_at_298_K_J_per_g_K": 1.09, "mean_on_site_force_constant_N_per_m": {"Mn": 145, "C": 824, "O": 530, "N": 599, "H": 242}, "rms_displacement_along_one_axis_at_298_K_Å": null, "rms_displacement_along_one_axis_at_0_K_Å": null, "rms_displacement_by_axis_at_298_K_Å": null}, "structure": {"cell": {"a": 6.214, "b": 7.186, "c": 7.881, "alpha": 71.02, "beta": 74.94, "gamma": 69.89}, "sites": [["Mn", "1a", 0, 0, 0], ["C", "2i", 0.1387, 0.7059, 0.3706], ["C", "2i", 0.208, 0.1317, 0.555], ["O", "2i", 0.1432, 0.1863, 0.069], ["O", "2i", 0.3572, 0.7915, 0.9362], ["O", "2i", 0.3315, 0.4672, 0.8327], ["N", "2i", 0.0473, 0.1672, 0.7042], ["N", "2i", 0.0989, 0.6667, 0.5517], ["N", "2i", 0.1232, 0.2295, 0.3997], ["N", "2i", 0.4294, 0.0067, 0.5737], ["H", "2i", 0.1466, 0.1966, 0.1912], ["H", "2i", 0.1893, 0.304, 0.9783], ["H", "2i", 0.3049, 0.6398, 0.2959], ["H", "2i", 0.2541, 0.5312, 0.7219], ["H", "2i", 0.3211, 0.5833, 0.8764], ["H", "2i", 0.4703, 0.7364, 0.0187], ["H", "2i", 0.4307, 0.8609, 0.8162]], "relaxed_in": "r²SCAN+rVV10", "starting_structure": "a measured one from the Crystallography Open Database"}, "ground_state": {"method": "r²SCAN+rVV10", "program": "dft", "energy_above_hull_meV_per_atom": 185, "magnetic_order": "ferromagnetic", "kind_of_order_is_decided_in_this_method": false}, "notes_on_the_results": {"notes": ["No mode is imaginary at the wavevectors that were calculated. Between them the interpolation dips to 38i cm⁻¹ in a few modes, which is probably its own error. Calculated directly at q = (1/4, 1/4, 0), where it gave 36i, the lowest mode is 31 cm⁻¹. At its other dips, calculated directly, the lowest mode is 34 cm⁻¹ at q = (1/4, 1/2, 1/4).", "The zone's boundary is listed only where a wave doubles the cell. The softest mode there has 51% of its kinetic energy on O, 28% on Mn and 13% on N, and moves the atoms mostly along b.", "The displacements are unsettled and may be far off, and the sums at 50 to 200 K are less sure than the rest, since they rest on the longest waves, which the interpolation makes too soft.", "A mode at Γ or on the zone's boundary is too soft, beside the calculation's noise, to be sure of its frequency or that it's real.", "The forces are those of its calculated ferromagnetic order at 0 K.", "The dispersion's lines are in the reciprocal axes of the conventional cell, and run from Γ up to the wave that doubles the primitive cell. A point with * is interpolated, which is least sure for the lowest branches, and can make a real mode imaginary. At ζ = 0 the longitudinal modes have their shift for that direction. Here the interpolation may well make the lowest modes too soft. Only the lowest and the highest modes are listed, and … stands for the rest.", "The remaining notes are on the crystal's structure and ground state.", "The magnetic order is undecided, since the lowest states are too close to rank with confidence.", "The gap depends on the order: in r²SCAN+rVV10 and on the same k-points, another state, with opposed spins and no net moment, has a gap that is 0.08 eV wider.", "With one of its ions in another spin state, the crystal lies lower than in the state to which the values belong."]}, "run_times": {"this_property": ["r²SCAN+rVV10 single point, 563 runs (spin-polarised): from 30 s (33 atoms, 192 k-points) to 4.3 min (132 atoms, 60 k-points) on 16 vCPUs, summing to 17 h.", "PBEsol+U single point (33 atoms, 36 k-points, spin-polarised): 18 s on 4 vCPUs (Intel Xeon 6975P-C).", "PBEsol+U relaxation (33 atoms, 36 k-points, spin-polarised, 13 steps): 74 s on 16 vCPUs (AMD EPYC).", "PBEsol+U relaxation (33 atoms, 144 k-points, spin-polarised, 2 steps): 4 s on one H100 GPU.", "PBEsol+U single point with band energies, 2 runs (33 atoms, 144 k-points, spin-polarised): 27 s (bands at 75 k-points) and 45 s (bands at 128 k-points) on 16 vCPUs (AMD EPYC).", "PBEsol+U DFPT permittivity and Born charges with their ground state (33 atoms, 80 k-points, further k-points of its own for the field's response, spin-polarised): 46 s on 16 vCPUs (AMD EPYC).", "phonopy, phonon spectrum and thermal properties from given force constants (33 atoms): 24 s on 4 vCPUs (AMD EPYC).", "phonopy, phonon density of states from given force constants (33 atoms): 11 s on 4 vCPUs (AMD EPYC).", "phonopy, phonon dispersion from given force constants (33 atoms): 3 s on 4 vCPUs (AMD EPYC).", "Together these used 268 vCPU-hours and 4 s of an H100."]}}